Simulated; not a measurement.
{"formula": "Rb3IrF8", "space_group": "P6_3mc", "property": "relaxed structure and formation energy", "method": {"name": "r²SCAN", "program": "our DFT code", "known_error": "On oxides and halides in our tests, it missed measured formation enthalpies by 0.07 eV per atom and volumes by 1% on average. Its competing phases and elements may have used any of our builds. Put on one zero, their energies agreed within 0.13 meV per atom in nine of ten, but about one magnetic run in fifty ended in another state."}, "notes": ["A learned potential took the relaxation's first steps, and DFT finished it. No distortion of lower symmetry was looked for, except any that an order of spins or orbitals brings, so the crystal may be unstable against one.", "The values with spin–orbit coupling rest on a further run, with no atom moved. All the others leave it out. In our tests on six compounds, our DFT code and VASP differed by 0.01 eV per atom on average in the coupling's effect on the formation energy.", "The hull is built from a list of measured and predicted phases of these elements, in the same method. Most of those were relaxed by a learned potential and then loosely by DFT, which in a few left the potential's cell as it was.", "In our tests the cohesive energies of 22 transition metals missed by 0.4 eV per atom on average, and a compound carries its elements' errors in proportion.", "A label such as F1 counts that element's sites, in the structure's order.", "The formation energy is relative to bcc Rb, fcc Ir and F₂ molecules.", "Our list of phases has no other structure of this formula, so none was compared.", "In our tests on compounds of Rh, Ir, Pd, Pt or Au with oxygen or a halogen, the gap in r²SCAN was typically 30 to 50% narrower than HSE06's, which may itself be too wide."], "structure": {"cell": {"a": 8.529, "c": 6.555}, "sites": [["Rb", "6c", 0.1558, 0.8442, 0], ["Ir", "2b", "1/3", "2/3", 0.4879], ["F", "2a", 0, 0, 0.2543], ["F", "2b", "1/3", "2/3", 0.784], ["F", "6c", 0.2061, 0.7939, 0.5774], ["F", "6c", 0.4362, 0.5638, 0.3066]], "relaxed_in": "r²SCAN", "before_relaxation": {"source": "a guess, made by putting other elements into another crystal's structure, and relaxing or resizing it with learned potentials", "space_group": "P6_3mc", "cell": {"a": 8.508, "c": 6.604}, "sites": [["Rb", "6c", 0.1559, 0.8441, 0], ["Ir", "2b", "1/3", "2/3", 0.493], ["F", "2a", 0, 0, 0.2486], ["F", "2b", "1/3", "2/3", 0.7883], ["F", "6c", 0.2058, 0.7942, 0.5845], ["F", "6c", 0.4365, 0.5635, 0.3134]]}}, "values": {"formation_energy_eV_per_atom": -2.394, "energy_above_hull_meV_per_atom": 0, "cohesive_energy_eV_per_atom": 3.76, "band_gap_eV": 1.62, "gap_is_direct": false, "least_direct_gap_eV": 1.66, "density_g_per_cm3": 4.83, "volume_Å3_per_atom": 17.21, "magnetic_order": "none", "formation_energy_with_spin_orbit_eV_per_atom": -2.414, "band_gap_with_spin_orbit_eV": 1.71, "least_direct_gap_with_spin_orbit_eV": 1.74, "dimensions_of_bonding": 3, "is_polar": true, "nearest_neighbours_Å": {"Ir–F": 1.93, "Rb–F": 2.8}, "neighbours": {"Rb": "10 F at 2.80 to 3.34 Å [1 more F at 3.86 Å]", "Ir": "7 F (3 at 1.93, 1 at 1.94 and 3 at 1.97 Å)", "F1": "6 Rb (3 at 2.81 and 3 at 2.84 Å)", "F2": "1 Ir at 1.94 Å and 3 Rb at 2.98 Å", "F3": "1 Ir at 1.97 Å and 3 Rb (2 at 2.80 and 1 at 2.87 Å)", "F4": "1 Ir at 1.93 Å and 4 Rb (2 at 3.04 and 2 at 3.34 Å)"}, "shortest_distances_of_other_pairs_Å": {"Rb–Rb": 3.99}, "lowest_mixture_of_other_formulas": [{"formula": "RbIrF6", "space_group": "R-3m", "share_of_atoms": 0.667, "formation_energy_eV_per_atom": -2.144, "structure_is_from": "Alexandria"}, {"formula": "RbF", "space_group": "Fm-3m", "share_of_atoms": 0.333, "formation_energy_eV_per_atom": -2.87, "structure_is_from": "the Materials Project"}], "energy_above_that_mixture_meV_per_atom": -8}, "notes_on_the_results": {"notes": ["The relaxed crystal is itself among the listed phases, one built by analogy with a form of K₃TaF₈.", "No moments survive from a start with parallel spins.", "The band gap is indirect, from K to H. The least direct gap lies at a point near k = (0.33, 0.33, 0.36). Here k is in the reciprocal axes of the conventional cell."]}, "run_times": {"relaxation_and_ground_state": ["The learned potential PET-MAD, first guess at the structure, which DFT may not use (24 atoms): 19 s on 4 vCPUs (AMD EPYC).", "Our DFT code, r²SCAN single point, 3 runs (24 atoms): from 22 s (3×3×3 k-mesh) to 56 s (150 k-points) on 4 vCPUs (Intel Xeon), summing to 2.2 min.", "Our DFT code, r²SCAN relaxation (24 atoms, 36 k-points, 6 steps): 9 s on 16 vCPUs (Intel Xeon).", "Our DFT code, r²SCAN single point with band energies, 2 runs (24 atoms, 36 k-points): 19 s (bands at 45 k-points) and 29 s (bands at 37 k-points) on 16 vCPUs (Intel Xeon).", "Our DFT code, r²SCAN+SOC single point with band energies (24 atoms, 3×3×3 k-mesh, bands at 10 k-points): 42 s on 16 vCPUs (Intel Xeon).", "Together these used 36 vCPU-minutes."]}}